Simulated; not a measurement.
{"formula": "C12H21F2NO3S", "space_group": "P2_1", "property": "electric field gradients and quadrupole couplings", "method": {"name": "r²SCAN+rVV10", "program": "dft", "known_error": "In our tests on 74 crystals, 83 quadrupole couplings of various elements lay typically 10% from the measured ones, and within 25% four times in five, though small ones can be far off."}, "notes": ["The gradients are for atoms at rest. Vzz is the tensor's principal value of largest size. A coupling is the size of eQVzz/h, for the isotope's tabulated quadrupole moment Q (Stone, IAEA, INDC(NDS)-0833, 2021). A site's number counts its element's sites in the structure's order.", "Our tests had no ²H, and no ¹⁴N in a molecule. Where water or a CH₃, NH₃ or NH₄ group turns, a measured coupling is an average, and can be far smaller.", "The remaining notes are on the crystal's structure and ground state.", "In a crystal of molecules, the gap in r²SCAN+rVV10 was typically 35 to 45% narrower than by G₀W₀ in our tests."], "caution": "Some of these results are doubtful; see the notes after them.", "values": {"sites": {"C1": {"Vzz_1e21_V_per_m2": 2.31, "asymmetry": 0.69}, "C2": {"Vzz_1e21_V_per_m2": -1.09, "asymmetry": 0.81}, "C3": {"Vzz_1e21_V_per_m2": 2.79, "asymmetry": 0.75}, "C4": {"Vzz_1e21_V_per_m2": 0.99, "asymmetry": 0.2}, "C5": {"Vzz_1e21_V_per_m2": 3.47, "asymmetry": 0.97}, "C6": {"Vzz_1e21_V_per_m2": -5.47, "asymmetry": 0.71}, "C7": {"Vzz_1e21_V_per_m2": 2.8, "asymmetry": 0.35}, "C8": {"Vzz_1e21_V_per_m2": 2.09, "asymmetry": 0.03}, "C9": {"Vzz_1e21_V_per_m2": 4.97, "asymmetry": 0.08}, "C10": {"Vzz_1e21_V_per_m2": 0.82, "asymmetry": 0.46}, "C11": {"Vzz_1e21_V_per_m2": 0.87, "asymmetry": 0.33}, "C12": {"Vzz_1e21_V_per_m2": 0.95, "asymmetry": 0.35}, "H1": {"Vzz_1e21_V_per_m2": 2.81, "asymmetry": 0.06, "isotope": "2H", "quadrupole_coupling_size_MHz": 0.194, "highest_NQR_line_MHz": 0.149}, "H2": {"Vzz_1e21_V_per_m2": 2.54, "asymmetry": 0.05, "isotope": "2H", "quadrupole_coupling_size_MHz": 0.176, "highest_NQR_line_MHz": 0.134}, "H3": {"Vzz_1e21_V_per_m2": 2.65, "asymmetry": 0.01, "isotope": "2H", "quadrupole_coupling_size_MHz": 0.183, "highest_NQR_line_MHz": 0.138}, "H4": {"Vzz_1e21_V_per_m2": 3.2, "asymmetry": 0.2, "isotope": "2H", "quadrupole_coupling_size_MHz": 0.221, "highest_NQR_line_MHz": 0.177}, "H5": {"Vzz_1e21_V_per_m2": 2.76, "asymmetry": 0.04, "isotope": "2H", "quadrupole_coupling_size_MHz": 0.19, "highest_NQR_line_MHz": 0.145}, "H6": {"Vzz_1e21_V_per_m2": 2.7, "asymmetry": 0.04, "isotope": "2H", "quadrupole_coupling_size_MHz": 0.187, "highest_NQR_line_MHz": 0.142}, "H7": {"Vzz_1e21_V_per_m2": 2.54, "asymmetry": 0.04, "isotope": "2H", "quadrupole_coupling_size_MHz": 0.176, "highest_NQR_line_MHz": 0.133}, "H8": {"Vzz_1e21_V_per_m2": 2.7, "asymmetry": 0.03, "isotope": "2H", "quadrupole_coupling_size_MHz": 0.186, "highest_NQR_line_MHz": 0.141}, "H9": {"Vzz_1e21_V_per_m2": 2.89, "asymmetry": 0.05, "isotope": "2H", "quadrupole_coupling_size_MHz": 0.199, "highest_NQR_line_MHz": 0.152}, "H10": {"Vzz_1e21_V_per_m2": 2.91, "asymmetry": 0.05, "isotope": "2H", "quadrupole_coupling_size_MHz": 0.201, "highest_NQR_line_MHz": 0.153}, "H11": {"Vzz_1e21_V_per_m2": 2.81, "asymmetry": 0.03, "isotope": "2H", "quadrupole_coupling_size_MHz": 0.194, "highest_NQR_line_MHz": 0.147}, "H12": {"Vzz_1e21_V_per_m2": 2.79, "asymmetry": 0.03, "isotope": "2H", "quadrupole_coupling_size_MHz": 0.193, "highest_NQR_line_MHz": 0.146}, "H13": {"Vzz_1e21_V_per_m2": 2.79, "asymmetry": 0.03, "isotope": "2H", "quadrupole_coupling_size_MHz": 0.193, "highest_NQR_line_MHz": 0.146}, "H14": {"Vzz_1e21_V_per_m2": 2.84, "asymmetry": 0.03, "isotope": "2H", "quadrupole_coupling_size_MHz": 0.197, "highest_NQR_line_MHz": 0.149}, "H15": {"Vzz_1e21_V_per_m2": 2.71, "asymmetry": 0.08, "isotope": "2H", "quadrupole_coupling_size_MHz": 0.187, "highest_NQR_line_MHz": 0.144}, "H16": {"Vzz_1e21_V_per_m2": 2.71, "asymmetry": 0.08, "isotope": "2H", "quadrupole_coupling_size_MHz": 0.187, "highest_NQR_line_MHz": 0.144}, "H17": {"Vzz_1e21_V_per_m2": 2.79, "asymmetry": 0.04, "isotope": "2H", "quadrupole_coupling_size_MHz": 0.193, "highest_NQR_line_MHz": 0.147}, "H18": {"Vzz_1e21_V_per_m2": 2.79, "asymmetry": 0.03, "isotope": "2H", "quadrupole_coupling_size_MHz": 0.193, "highest_NQR_line_MHz": 0.146}, "H19": {"Vzz_1e21_V_per_m2": 2.78, "asymmetry": 0.04, "isotope": "2H", "quadrupole_coupling_size_MHz": 0.192, "highest_NQR_line_MHz": 0.146}, "H20": {"Vzz_1e21_V_per_m2": 2.74, "asymmetry": 0.04, "isotope": "2H", "quadrupole_coupling_size_MHz": 0.19, "highest_NQR_line_MHz": 0.144}, "H21": {"Vzz_1e21_V_per_m2": 2.7, "asymmetry": 0.03, "isotope": "2H", "quadrupole_coupling_size_MHz": 0.186, "highest_NQR_line_MHz": 0.141}, "O1": {"Vzz_1e21_V_per_m2": 13.9, "asymmetry": 0.39, "isotope": "17O", "quadrupole_coupling_size_MHz": 8.6, "highest_NQR_line_MHz": 2.51}, "O2": {"Vzz_1e21_V_per_m2": 15.0, "asymmetry": 0.32, "isotope": "17O", "quadrupole_coupling_size_MHz": 9.32, "highest_NQR_line_MHz": 2.74}, "O3": {"Vzz_1e21_V_per_m2": -14.3, "asymmetry": 0.01, "isotope": "17O", "quadrupole_coupling_size_MHz": 8.88, "highest_NQR_line_MHz": 2.66}, "N": {"Vzz_1e21_V_per_m2": -10.5, "asymmetry": 0.26, "Vzz_axis": "at 77° to the line to its nearest atom, an H", "isotope": "14N", "quadrupole_coupling_size_MHz": 5.21, "highest_NQR_line_MHz": 4.24}, "S": {"Vzz_1e21_V_per_m2": -20.2, "asymmetry": 0.49, "isotope": "33S", "quadrupole_coupling_size_MHz": 34.0, "highest_NQR_line_MHz": 17.6}, "F1": {"Vzz_1e21_V_per_m2": 27.2, "asymmetry": 0.11}, "F2": {"Vzz_1e21_V_per_m2": 27.1, "asymmetry": 0.11}}}, "structure": {"cell": {"a": 9.11, "b": 9.352, "c": 9.154, "beta": 113.98}, "sites": [["C", "2a", 0.0061, 0, 0.2332], ["C", "2a", 0.0137, 0.1455, 0.1579], ["C", "2a", 0.0957, 0.1414, 0.0453], ["C", "2a", 0.1548, 0.5325, 0.3671], ["C", "2a", 0.1606, 0.6931, 0.9288], ["C", "2a", 0.1699, 0.9322, 0.3224], ["C", "2a", 0.2145, 0.2295, 0.0568], ["C", "2a", 0.2799, 0.4815, 0.5271], ["C", "2a", 0.3478, 0.873, 0.9338], ["C", "2a", 0.3555, 0.98, 0.8141], ["C", "2a", 0.3769, 0.6041, 0.631], ["C", "2a", 0.3889, 0.3689, 0.5025], ["H", "2a", 0.0524, 0.0619, 0.9506], ["H", "2a", 0.0646, 0.4252, 0.8613], ["H", "2a", 0.0742, 0.221, 0.2545], ["H", "2a", 0.0147, 0.5849, 0.5646], ["H", "2a", 0.0755, 0.4452, 0.3027], ["H", "2a", 0.0805, 0.6189, 0.3803], ["H", "2a", 0.1659, 0.8433, 0.3983], ["H", "2a", 0.2163, 0.5722, 0.2942], ["H", "2a", 0.2594, 0.3102, 0.1498], ["H", "2a", 0.2702, 0.2249, 0.9724], ["H", "2a", 0.2624, 0.0615, 0.7881], ["H", "2a", 0.2986, 0.686, 0.6454], ["H", "2a", 0.3193, 0.2784, 0.4344], ["H", "2a", 0.3374, 0.9279, 0.7014], ["H", "2a", 0.3718, 0.9212, 0.0498], ["H", "2a", 0.4304, 0.7836, 0.9518], ["H", "2a", 0.4586, 0.5671, 0.7496], ["H", "2a", 0.4504, 0.6515, 0.5746], ["H", "2a", 0.4529, 0.4171, 0.4366], ["H", "2a", 0.478, 0.3294, 0.6165], ["H", "2a", 0.4727, 0.0324, 0.8604], ["O", "2a", 0.0748, 0.2747, 0.5241], ["O", "2a", 0.1849, 0.8172, 0.8709], ["O", "2a", 0.2625, 0.625, 0.0337], ["N", "2a", 0.0751, 0.5203, 0.6606], ["S", "2a", 0.1804, 0.3839, 0.6385], ["F", "2a", 0.2303, 0.8828, 0.2174], ["F", "2a", 0.2767, 0.0311, 0.418]], "relaxed_in": "r²SCAN+rVV10", "starting_structure": "a measured one from the Crystallography Open Database"}, "ground_state": {"method": "r²SCAN+rVV10", "program": "dft", "energy_above_hull_meV_per_atom": 205, "magnetic_order": "none"}, "notes_on_the_results": {"notes": ["By Löwdin's projections, N's p orbital along the axis of Vzz holds 1.76 electrons, and the two across it 1.23 each on average. These counts move charge from anions to cations, so they compare only between sites with like neighbours, and to about 0.03 electron. In our tests such counts followed large changes of a gradient, but not always those of about 10%.", "Where the asymmetry is near 1, Vzz's sign and axis say little.", "The remaining notes are on the crystal's structure and ground state.", "Its volume ends 6% smaller than in the measured structure from which it began. The calculation leaves out thermal and zero-point expansion."]}, "run_times": {"this_property": ["r²SCAN+rVV10 single point with electric field gradients (80 atoms, 60 k-points): 21 s on 16 vCPUs (AMD EPYC).", "r²SCAN+rVV10 single point (80 atoms, 60 k-points): 62 s on 16 vCPUs (Intel Xeon).", "Together these used 22 vCPU-minutes."]}}